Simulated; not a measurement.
{"material": "amorphous Ta₈₆Nb₁₄ oxide", "nominal_atomic_percent": {"Nb": 4.0, "O": 71.43, "Ta": 24.57}, "how_its_cells_were_made": "The learned potential PET-MAD-S 1.6 cooled 6 melts of about 98 atoms (starting temperature 4000 to 4400 K) at 87 to 98 K/ps, with its pressure corrected to DFT's, to 45% of their starting temperature, and then to 300 K in a few ps. VASP, in r²SCAN+rVV10 without spin, then relaxed each glass's atoms and volume at 0 K. Springs kept the hot anions from pairing. So fast a quench leaves more disorder than a real glass has, and the composition may really crystallise or unmix.", "cell": "Number 1 of 6. One cell's values scatter about the glass's.", "atoms_in_the_cell": {"Nb": 4, "O": 70, "Ta": 24}, "structure": {"method": "A learned potential's quench, last relaxed in r²SCAN+rVV10 by our DFT code.", "cubic_cell_side_angstrom": 11.172, "positions_angstrom": {"Nb": [[10.47, 8.6, 3.88], [7.65, 9.86, 4.95], [0.22, 1.6, 1.21], [3.57, 1.49, 7.31]], "O": [[11.01, 11.11, 6.79], [7.71, 1.38, 10.85], [8.01, 4.23, 8.43], [8.03, 7.77, 8.9], [7.29, 4.25, 11.08], [9.95, 0.15, 9.44], [10.21, 5.6, 9.43], [3.7, 2.4, 5.49], [3.03, 8.72, 6.0], [0.32, 8.44, 5.57], [9.74, 10.29, 4.37], [3.27, 11.05, 1.63], [9.44, 4.27, 1.71], [0.81, 9.27, 2.89], [3.81, 10.71, 4.35], [1.65, 4.73, 4.4], [8.87, 6.47, 0.43], [3.23, 3.06, 2.9], [8.0, 5.95, 3.06], [5.01, 9.05, 1.11], [4.77, 7.21, 3.96], [1.5, 0.99, 0.01], [0.54, 5.8, 1.95], [10.26, 2.71, 8.18], [8.54, 8.12, 4.74], [6.44, 2.64, 4.92], [7.48, 10.57, 1.3], [5.5, 4.55, 7.59], [9.28, 9.07, 10.91], [0.2, 7.62, 10.41], [5.98, 9.2, 5.99], [2.79, 9.75, 10.13], [3.22, 8.73, 3.07], [5.43, 4.24, 3.27], [1.35, 10.83, 4.9], [5.04, 5.57, 9.79], [3.19, 5.4, 6.59], [6.15, 9.61, 3.55], [5.5, 7.53, 7.82], [5.33, 1.11, 2.79], [5.22, 0.27, 11.11], [3.54, 1.21, 9.32], [9.38, 1.58, 5.83], [5.39, 1.31, 7.5], [0.88, 2.39, 5.47], [1.0, 3.27, 1.55], [9.79, 8.04, 2.23], [8.8, 4.11, 4.94], [10.29, 6.42, 4.08], [0.37, 4.78, 7.0], [2.66, 11.1, 7.09], [2.77, 6.71, 8.88], [9.23, 6.09, 6.87], [6.75, 6.09, 5.25], [10.03, 2.39, 0.13], [5.37, 10.22, 8.51], [1.02, 0.87, 2.9], [5.68, 2.57, 9.71], [7.43, 10.28, 9.59], [8.06, 9.98, 6.88], [7.79, 1.25, 8.18], [1.15, 8.93, 8.29], [7.6, 0.43, 4.44], [10.19, 0.02, 1.17], [5.73, 6.62, 1.65], [9.99, 1.88, 3.41], [2.83, 7.59, 0.34], [3.28, 5.73, 2.11], [2.46, 3.0, 7.71], [7.64, 2.51, 2.47]], "Ta": [[11.06, 1.01, 4.79], [4.76, 2.52, 3.89], [8.21, 2.34, 4.34], [9.87, 6.07, 2.12], [1.31, 9.67, 6.61], [1.96, 4.54, 2.6], [2.23, 10.5, 3.17], [8.63, 6.02, 5.1], [9.62, 1.01, 7.8], [8.89, 10.9, 11.03], [6.33, 4.22, 9.34], [6.12, 5.93, 3.38], [5.74, 10.64, 1.81], [4.41, 6.05, 8.0], [4.44, 8.98, 4.81], [6.78, 9.06, 8.06], [3.23, 0.2, 10.82], [8.33, 3.01, 0.8], [1.92, 8.02, 9.87], [4.04, 7.51, 1.77], [9.82, 4.63, 7.98], [9.44, 7.37, 10.15], [6.23, 0.72, 9.24], [1.87, 4.07, 6.23]]}}, "density": {"method": "The volume that VASP's r²SCAN+rVV10 gave after the learned potential's quench.", "known_error": "It was 4% from the measured density (root mean square) in 45 oxide glasses and dense films.", "g_per_cm3": 6.95}, "thermal_conductivity": {"method": "Calculated by the harmonic theory of Allen and Feldman, in r²SCAN+rVV10 without spin, by our plane-wave PAW DFT code. That relaxed the cell's atoms again at its volume, to 0.003 eV/Å, and found its force constants by perturbation theory, at 500 eV and Γ. They were interpolated to 4×4×4 wavevectors, with the long-ranged forces of the Born charges. A mode's diffusivity sums its couplings to the others by the heat flux, and we gave that sum's delta function a Gaussian's standard deviation of 1.1 meV, which is four spacings of the lower half of the modes. The modes have Bose–Einstein statistics, and the structure is frozen at every temperature. Anharmonicity, the long free paths of sound waves, any electrons' heat and a film's interfaces are left out.", "known_error": "It usually reads low, and it failed its check on films. For about 55 bulk oxide glasses at room temperature, it gave a median 0.8 of the measured value, and 0.65 to 1.1 for eight in ten. About a quarter of those were measured as diffusivities, which we multiplied by our own heat capacities. For 19 oxide and nitride films the median was 0.8 too, but that range was 0.5 to 1.6, and it predicted the changes between one laboratory's films no better than assuming none. In–Zn and In–Ga–Zn oxides read 0.45 to 0.75, and no oxide of Hf or Zr could be checked. Other temperatures are nearly unchecked, and the cold values can be much lower still, as Si₃N₄'s was at 100 K.", "cautions": ["Some of these results are doubtful; see the notes after them."], "at_300_k_w_per_m_k": 0.727, "along_x_y_and_z_at_300_k_w_per_m_k": [0.772, 0.763, 0.645], "by_temperature_w_per_m_k": {"100 K": 0.394, "150 K": 0.525, "200 K": 0.615, "250 K": 0.679, "300 K": 0.727, "400 K": 0.789, "500 K": 0.825, "600 K": 0.848}, "notes_on_the_results": {"cautions": ["In this cell, some interpolated modes away from Γ are imaginary, and are left out."]}}, "dielectric_response": {"method": "Perturbation theory in r²SCAN+rVV10 by our DFT code, on a shifted 2×2×2 mesh, with the ions' part from the harmonic modes at Γ. One soft mode can dominate that part in a cell.", "known_error": "These weren't themselves checked against measurements. In 356 oxide cells both constants were a median 2% above those of a method in VASP, whose static constant erred by about 25% against measured oxides. That one was 1.6 to 1.8 times too high for five of nine films with much La or Zr, and only 0.4 to 0.6 of the four highest measured constants, those of Nb₂O₅, SrTa₂O₆, LaLuO₃ and a bismuth borate.", "electronic_dielectric_constant": 4.35, "static_dielectric_constant": 31.5, "mean_born_charges_e": {"Nb": 6.2, "O": -2.56, "Ta": 6.43}}, "run_times": ["r²SCAN+rVV10 relaxation, perturbation theory with a field and Allen–Feldman sums in our DFT code (98 atoms): 538 s on 16 vCPUs (AMD EPYC)."]}